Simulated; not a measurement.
{"formula": "Pb(BF4)2", "space_group": "C2/m", "property": "refractive index and optical absorption", "method": {"name": "r²SCAN with spin–orbit coupling, by independent particles, with the shift that would give HSE06's gap without the coupling, and without excitons, local fields or phonons", "program": "dft", "known_error": "In our tests it missed 15 measured gaps of compounds of Tl, Pb or Bi by 0.4 eV on average, mostly too low, and eight refractive indices were 4% too high."}, "notes": ["Each transition is smeared by 0.1 eV, which limits how well an onset is placed.", "In our tests on five halides of Tl or Pb, HSE06's gap with the coupling was 0.4 to 1.0 eV narrower than the measured one.", "The remaining notes are on the crystal's structure and ground state.", "Without spin–orbit coupling, the gap in r²SCAN of a halide of Tl or Pb is typically about 10% too narrow.", "With spin–orbit coupling a gap in r²SCAN is usually too narrow, so it needn't be nearer the real one than the gap without."], "structure": {"cell": {"a": 12.091, "b": 4.92, "c": 4.676, "beta": 111.8}, "sites": [["Pb", "2a", 0, 0, 0], ["B", "4i", 0.347, 0, 0.3981], ["F", "4i", 0.2238, 0, 0.318], ["F", "4i", 0.4036, 0, 0.7235], ["F", "8j", 0.1177, 0.2665, 0.7154]], "relaxed_in": "r²SCAN", "starting_structure": "a calculated one, made by putting other elements into a structure from the Materials Project or the Crystallography Open Database and relaxing it with the learned potential PET-OMat"}, "values": {"refractive_index_at_long_wavelengths": 1.52, "electronic_permittivity": 2.32, "refractive_index_at_589_nm": 1.54, "refractive_index_at_589_nm_by_polarisation": {"perpendicular to the ab plane": 1.53, "along a": 1.54, "along b": 1.54}, "birefringence_at_long_wavelengths": 0.013, "birefringence_at_589_nm": 0.013, "abbe_number": 66, "onset_of_direct_absorption_at_1_per_μm_eV": 7.27, "onset_above_band_gap_eV": 0.44, "onset_of_direct_absorption_at_10_per_μm_eV": 7.32, "direct_absorption_at_589_nm_per_μm": 0, "efficiency_of_an_ideal_solar_cell_0.5_μm_thick_by_direct_absorption_percent": 0.0}, "ground_state": {"method": "r²SCAN", "program": "dft", "energy_above_hull_meV_per_atom": 0, "magnetic_order": "none"}, "notes_on_the_results": {"notes": ["Every transition is moved up by 1.27 eV, which without the coupling would make the least direct gap 7.98 eV, as in HSE06. The coupling narrows r²SCAN's least direct gap by 0.71 eV, to 6.00 eV, which the shift makes 7.27 eV. It narrows r²SCAN's band gap by 0.72 eV, and the same change turns the 7.54 eV in HSE06 into 6.83 eV.", "All polarisations reach 1 per μm together, at 7.27 eV.", "Up to 14 eV, the mean ε₂, smoothed by 0.1 eV, has peaks of 2.0 at 7.5 eV, 2.0 at 9.5 eV, 3.2 at 10.4 eV and 0.83 at 13.5 eV.", "Without the coupling, by the same functional and shift, absorption would reach 1 per μm at 7.99 eV, which is 0.45 eV above its band gap of 7.54 eV; the spread between polarisations would be 0.42 eV; the index at 589 nm would be 1.52; the Abbe number would be 75.1; a film's efficiency would be 0.0%."]}, "run_times": {"this_property": ["r²SCAN single point, 2 runs (11 atoms): 10 s (75 k-points) and 27 s (336 k-points) on 4 vCPUs (Intel Xeon).", "HSE06 single point with band energies (11 atoms, 48 k-points, bands at 3 k-points): 24 s on 16 vCPUs (Intel Xeon).", "r²SCAN+SOC single point with band energies (11 atoms, 75 k-points, with a search for the band edges over many further k-points): 8 s on 16 vCPUs (Intel Xeon).", "r²SCAN+SOC single point with independent-particle optics (11 atoms, 224 k-points, 6,048-point k-mesh for the optics, 144 bands): 9.4 min on 16 vCPUs (AMD EPYC).", "r²SCAN single point with independent-particle optics (11 atoms, 224 k-points, 6,048-point k-mesh for the optics, 72 bands): 86 s on 16 vCPUs (Intel Xeon).", "r²SCAN single point with independent-particle optics (11 atoms, 128 k-points, 72 bands, k·p interpolation between the k-points): 36 s on 4 vCPUs (Intel Xeon).", "Together these used 3.1 vCPU-hours."]}}